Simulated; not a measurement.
{"formula": "V3W2Mo3", "space_group": "Immm", "property": "relaxed structure and formation energy", "method": {"name": "r²SCAN", "program": "dft", "known_error": "On alloys and other crystals with few anions or none in our tests, it missed measured formation enthalpies by 0.05 eV per atom and volumes by 1.5% on average. Its competing phases and elements may have used any of our builds. Put on one zero, their energies agreed within 0.13 meV per atom in nine of ten, but about one magnetic run in fifty ended in another state."}, "notes": ["A learned potential took the relaxation's first steps, and DFT finished it. No distortion of lower symmetry was looked for, except any that an order of spins or orbitals brings, so the crystal may be unstable against one.", "The values with spin–orbit coupling rest on a further run, with no atom moved. All the others leave it out.", "The hull is built from a list of measured and predicted phases of these elements, in the same method. Most of those were relaxed by a learned potential and then loosely by DFT, which in a few left the potential's cell as it was.", "In our tests the cohesive energies of 22 transition metals missed by 0.4 eV per atom on average, and a compound carries its elements' errors in proportion.", "The states at the Fermi level are averaged over about 0.1 eV.", "A label such as V1 counts that element's sites, in the structure's order.", "The formation energy is relative to bcc V, bcc W and bcc Mo."], "caution": "Some of these results are doubtful; see the notes after them.", "values": {"formation_energy_eV_per_atom": -0.103, "energy_above_hull_meV_per_atom": 18, "cohesive_energy_eV_per_atom": 5.96, "band_gap_eV": 0.0, "states_at_fermi_level_per_eV_per_atom": 0.47, "unenhanced_sommerfeld_coefficient_mJ_per_K2_per_mol_of_atoms": 1.1, "density_g_per_cm3": 11.37, "volume_Å3_per_atom": 14.76, "magnetic_order": "none", "formation_energy_with_spin_orbit_eV_per_atom": -0.097, "band_gap_with_spin_orbit_eV": 0.0, "states_at_fermi_level_with_spin_orbit_per_eV_per_atom": 0.48, "dimensions_of_bonding": 3, "is_polar": false, "nearest_neighbours_Å": {"V–Mo": 2.65, "W–Mo": 2.66}, "neighbours": {"V1": "8 Mo (4 at 2.66 and 4 at 3.09 Å), 4 V at 2.67 Å and 2 W at 3.07 Å", "V2": "7 Mo (2 at 2.65, 4 at 3.09 and 1 at 3.13 Å), 3 V (2 at 2.67 and 1 at 3.02 Å) and 4 W at 2.70 Å", "W": "5 Mo (2 at 2.66, 2 at 2.70 and 1 at 3.11 Å), 5 V (4 at 2.70 and 1 at 3.07 Å) and 4 W at 3.09 Å", "Mo1": "8 V (4 at 2.65 and 4 at 3.09 Å), 4 Mo at 2.68 Å and 2 W at 3.11 Å", "Mo2": "4 W (2 at 2.66 and 2 at 2.70 Å), 7 V (2 at 2.66, 4 at 3.09 and 1 at 3.13 Å) and 3 Mo (2 at 2.68 and 1 at 3.08 Å)"}, "lowest_mixture_of_other_formulas": [{"formula": "V2Mo3", "space_group": "R-3m", "share_of_atoms": 0.625, "formation_energy_eV_per_atom": -0.137, "structure_is_from": "Alexandria"}, {"formula": "VW2", "space_group": "I4/mmm", "share_of_atoms": 0.375, "formation_energy_eV_per_atom": -0.096, "structure_is_from": "OQMD"}], "energy_above_that_mixture_meV_per_atom": 18}, "structure": {"cell": {"a": 4.347, "b": 4.398, "c": 12.354}, "sites": [["V", "2a", 0, 0, 0], ["V", "4j", 0.5, 0, 0.3778], ["W", "4i", 0, 0, 0.2485], ["Mo", "2c", 0.5, 0.5, 0], ["Mo", "4j", 0.5, 0, 0.1247]], "relaxed_in": "r²SCAN", "before_relaxation": {"source": "a calculated one from the Alexandria database", "space_group": "Immm", "cell": {"a": 4.376, "b": 4.431, "c": 12.397}, "sites": [["V", "2a", 0, 0, 0], ["V", "4j", 0.5, 0, 0.378], ["W", "4i", 0, 0, 0.2485], ["Mo", "2c", 0.5, 0.5, 0], ["Mo", "4j", 0.5, 0, 0.1247]]}}, "notes_on_the_results": {"notes": ["Another structure of this formula, one from Alexandria in space group Immm too but with its atoms arranged differently, lies 12 meV per atom below the crystal. That structure has a formation energy of −0.115 eV per atom and 14.7 Å³ per atom, and is listed with 8 atoms in its primitive cell. On its own mesh of k-points, that structure's gap is zero in r²SCAN.", "No lower state came from starting with parallel or opposed spins."]}, "run_times": {"relaxation_and_ground_state": ["The learned potential PET-OMat, first guess at the structure, which DFT may not use (8 atoms): 10 s on 4 vCPUs (AMD EPYC).", "r²SCAN single point, 9 runs (8 atoms): from 8 s (72 k-points, spin-polarised) to 27 s (256 k-points, spin-polarised, light settings) on 4 vCPUs (AMD EPYC), summing to 2.3 min.", "r²SCAN single point, 3 runs (16 atoms, spin-polarised, light settings): from 11 s (128 k-points) to 29 s (144 k-points) on 16 vCPUs, summing to 58 s.", "r²SCAN relaxation, 2 runs (8 atoms): 10 s (432 k-points, 6 steps) and 16 s (768 k-points, 5 steps) on 16 vCPUs.", "r²SCAN single point with band energies (8 atoms, 392 k-points, bands at 306 k-points): 9 s on 16 vCPUs (AMD EPYC).", "r²SCAN single point with density of states (8 atoms, 147 k-points, 1,176-point k-mesh for the density of states): 15 s on 4 vCPUs (AMD EPYC).", "r²SCAN+SOC single point with density of states (8 atoms, 147 k-points, 1,176-point k-mesh for the density of states): 18 s on 16 vCPUs (AMD EPYC).", "Together these used 40 vCPU-minutes."]}}